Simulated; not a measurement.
{"formula": "NiIrTe6", "space_group": "R-3", "property": "plasma frequency and Fermi velocity", "method": {"name": "r²SCAN", "program": "The DFT code and BoltzTraP2 26.3.1", "known_error": "In our tests on 28 metals, its plasma frequencies missed the measured ones by 13% in the median and were mostly too high, most of all in the magnets Fe and FeSn, at 1.7 and 2.6 times the measured."}, "notes": ["BoltzTraP2 interpolated the bands from 1342 irreducible k-points. The sums over the Fermi surface are at 300 K, without spin–orbit coupling. The plasma frequency is Drude's, unscreened. All electrons are taken to have one mean free path λ, which isn't calculated. Correlations that make electrons heavier are left out."], "structure": {"cell": {"a": 6.518, "c": 16.079}, "sites": [["Ni", "3a", 0, 0, 0], ["Ir", "3b", 0, 0, 0.5], ["Te", "18f", 0.0035, 0.3095, 0.7485]], "relaxed_in": "r²SCAN", "starting_structure": "a calculated one from the Alexandria database"}, "values": {"plasma_frequency_eV": 3.71, "rms_fermi_velocity_1e5_m_per_s": 4.78, "resistivity_times_mean_free_path_1e-16_ohm_m2": 18.8, "lowest_plasma_frequency_eV": 3.29, "highest_plasma_frequency_eV": 4.43, "resistivity_times_mean_free_path_along_best_axis_1e-16_ohm_m2": 14.0, "resistivity_times_mean_free_path_along_worst_axis_1e-16_ohm_m2": 22.6}, "ground_state": {"method": "r²SCAN", "program": "dft", "energy_above_hull_meV_per_atom": 122, "magnetic_order": "none"}, "notes_on_the_results": {"notes": ["The plasma frequency is 3.29 eV in the ab plane and 4.43 along c, with a root mean square of 3.71. On their own k-mesh, these sums have 0.57 states per eV and atom at the Fermi level.", "The resistivity times λ is 22.6 × 10⁻¹⁶ Ω m² in the ab plane and 14.0 along c, with a harmonic mean of 18.8."]}, "run_times": {"this_property": ["r²SCAN single point with band energies (8 atoms, 6×6×6 k-mesh, bands at 60 k-points): 24 s on 4 vCPUs (Intel Xeon).", "r²SCAN single point with band energies, 6 runs (8 atoms, 6×6×6 k-mesh): from 8 s (bands at 172 k-points) to 23 s (bands at 1,342 k-points) on 16 vCPUs (AMD EPYC), summing to 86 s.", "BoltzTraP2, band interpolation and Boltzmann transport, 4 runs (8 atoms, 5 bands): from 4 s (60 irreducible k-points) to 14 s (1,342 irreducible k-points) on 4 vCPUs (AMD EPYC), summing to 29 s.", "Together these used 26 vCPU-minutes."]}}